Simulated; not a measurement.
{"formula": "Nd2Ir7", "space_group": "R-3m", "property": "plasma frequency and Fermi velocity", "method": {"name": "r²SCAN", "program": "Our DFT code and BoltzTraP2 26.3.1", "known_error": "In our tests on 28 metals, its plasma frequencies missed the measured ones by 13% in the median and were mostly too high, most of all in the magnets Fe and FeSn, at 1.7 and 2.6 times the measured."}, "notes": ["BoltzTraP2 interpolated the bands from 1344 irreducible k-points. The sums over the Fermi surface are at 300 K, without spin–orbit coupling. The plasma frequency is Drude's, unscreened. All electrons are taken to have one mean free path λ, which isn't calculated. Correlations that make electrons heavier are left out.", "The remaining notes are on the crystal's structure and ground state.", "Nd is calculated as trivalent, with its 4f electrons held in the core, so their moment and levels are left out. Its PAW file is pslibrary's, regenerated with an added f projector that was set by agreement with VASP.", "The ground state's values with spin–orbit coupling are our DFT code's without it, plus the changes that VASP finds in r²SCAN, since our DFT code can't add it with our PAW files that hold 4f electrons in the core."], "values": {"plasma_frequency_eV": 2.99, "rms_fermi_velocity_1e5_m_per_s": 2.68, "resistivity_times_mean_free_path_1e-16_ohm_m2": 16.2, "lowest_plasma_frequency_eV": 2.5, "highest_plasma_frequency_eV": 3.21, "resistivity_times_mean_free_path_along_best_axis_1e-16_ohm_m2": 14.5, "resistivity_times_mean_free_path_along_worst_axis_1e-16_ohm_m2": 21.0}, "structure": {"cell": {"a": 5.333, "c": 39.358}, "sites": [["Nd", "6c", 0, 0, 0.3526], ["Nd", "6c", 0, 0, 0.4499], ["Ir", "3a", 0, 0, 0], ["Ir", "6c", 0, 0, 0.1115], ["Ir", "6c", 0, 0, 0.2222], ["Ir", "9d", 0.5, 0, 0.5], ["Ir", "18h", 0.1659, 0.8341, 0.9424]], "relaxed_in": "r²SCAN", "starting_structure": "a calculated one from the Materials Project"}, "ground_state": {"method": "r²SCAN", "program": "our DFT code", "energy_above_hull_meV_per_atom": 17, "magnetic_order_without_4f_moments": "none"}, "notes_on_the_results": {"notes": ["The plasma frequency is 3.21 eV in the ab plane and 2.50 along c, with a root mean square of 2.99. On their own k-mesh, these sums have 0.86 states per eV and atom at the Fermi level.", "The resistivity times λ is 14.5 × 10⁻¹⁶ Ω m² in the ab plane and 21.0 along c, with a harmonic mean of 16.2."]}, "run_times": {"this_property": ["Our DFT code, r²SCAN single point with band energies, 10 runs (18 atoms, 169 k-points): from 14 s (bands at 42 k-points) to 83 s (bands at 672 k-points) on 16 vCPUs (AMD EPYC), summing to 8.5 min.", "BoltzTraP2, band interpolation and Boltzmann transport, 5 runs (18 atoms, 13 bands): from 3 s (42 irreducible k-points) to 13 s (1,344 irreducible k-points) on 4 vCPUs (AMD EPYC), summing to 26 s.", "Together these used 2.3 vCPU-hours."]}}